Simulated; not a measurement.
{"formula": "BaLu2F8", "space_group": "C2/m", "property": "orbital make-up of the electronic states", "method": {"name": "r²SCAN, with Löwdin's projections of the states", "program": "our DFT code", "known_error": "In our tests on 61 crystals, our DFT code and VASP agreed within 0.05 eV on a centre and 1 point on a share nine times in ten, but another choice of orbitals often changes a share by 10 to 60% of itself, and typically moves a centre by 0.1 eV, or by 0.3 for an early metal's d and 0.7 for a metal's p."}, "notes": ["Our DFT code projects the states on free atoms' orbitals, made orthogonal by Löwdin's method, and our own script averages over energy, so counts and shares are approximate.", "A shell's centre is the mean energy of the middle 80% of its filled states, over all its element's atoms, and its marks are the means around their 10% and 90% points. Its count includes its share of the bonds, so a formally empty shell has one too.", "What a shell has below the lowest energy that is counted, as in the 2s bands of N, O and F, is left out, so its count can be short.", "Energies are from the valence-band top, and states are counted down to −12 eV, or −17 for Ba 5p. A shell may have gaps between its marks, so its centre is a mean and needn't be a level. Weight in a distant band can pull a mark far out, and the centre too.", "The shares of the highest filled and the lowest empty state are means over any states that are degenerate with them. Those within 0.3 eV can differ, since a flatter band nearby can outweigh that state.", "The empty d shell of Ba is projected on for the shares, and not for the counts.", "The d shells of Ba and Lu are wide enough to take in part of the neighbours' states, so their weight in the filled states can be too high.", "r²SCAN puts Lu's filled 4f levels too high, so their centre is too shallow, and their share of the highest filled states can be too high.", "These states are calculated without spin–orbit coupling, which would split Ba 5p and Lu 4f.", "The remaining notes are on the crystal's structure and ground state.", "r²SCAN puts Lu's filled 4f levels above fluorine's 2p band, so a fluoride's gap can be too narrow in r²SCAN. In our tests two Lu fluorides' gaps lay 1.2 to 1.3 eV under those with Y in place of Lu, against 0.2 to 0.3 in HSE06.", "The gap of a halide in r²SCAN is typically 25 to 35% too narrow, by our tests."], "caution": "Some of these results are doubtful; see the notes after them.", "structure": {"cell": {"a": 6.879, "b": 10.368, "c": 4.218, "beta": 99.39}, "sites": [["Ba", "2a", 0, 0, 0], ["Lu", "4h", 0, 0.3243, 0.5], ["F", "4g", 0, 0.2621, 0], ["F", "4i", 0.3949, 0, 0.2253], ["F", "8j", 0.1877, 0.1408, 0.5612]], "relaxed_in": "r²SCAN", "starting_structure": "a calculated one, made by putting other elements into a structure from the Materials Project or the Crystallography Open Database and relaxing it with the learned potential PET-OMat"}, "values": {"filled_shells": {"Ba 5p": {"electrons_per_atom": 5.9, "centre_eV": -8.96, "lower_mark_eV": -9.1, "upper_mark_eV": -7.6}, "Lu 5d": {"electrons_per_atom": 0.9, "centre_eV": -2.95, "lower_mark_eV": -3.6, "upper_mark_eV": -1.6}, "Lu 4f": {"electrons_per_atom": 14.0, "centre_eV": -0.5, "lower_mark_eV": -1.2, "upper_mark_eV": -0.3}, "F 2p": {"electrons_per_atom": 5.6, "centre_eV": -2.1, "lower_mark_eV": -3.4, "upper_mark_eV": -0.8}}, "shares_within_0.3_eV_of_the_valence_band_top_percent": {"Lu 4f": 70, "F 2p": 29}, "shares_within_0.3_eV_of_the_conduction_band_bottom_percent": {"Lu 5d": 37, "Ba 5d": 7, "F 2p": 3, "the rest": 54}, "shares_of_the_highest_filled_state_percent": {"Lu 4f": 54, "F 2p": 46}, "shares_of_the_lowest_empty_state_percent": {"Lu 5d": 27, "Ba 5d": 5, "F 2p": 1, "the rest": 66}}, "ground_state": {"method": "r²SCAN", "program": "our DFT code", "energy_above_hull_meV_per_atom": 0, "magnetic_order": "none"}, "notes_on_the_results": {"notes": ["The highest energy at which Ba 5p holds most of the states is −8.84 eV, and the next band begins 4.80 eV above that.", "The rest of the states lies in shells that aren't named, such as most elements' outer s, or in no orbital, as between the atoms. At the conduction-band bottom it is so large that the named shells are a poor description. Most metals' empty p shells aren't projected on, so their neighbours' counts and shares take in part of that weight."]}, "run_times": {"this_property": ["Our DFT code, r²SCAN single point with density of states, 2 runs (11 atoms, 150 k-points, 1,300-point k-mesh for the density of states): 15 to 23 s each on 16 vCPUs.", "Of these, the runs added for the analysis of the shells (methods run: r²SCAN) used 6.1 vCPU-minutes.", "Of these, the runs added for the analysis of the band edges (methods run: r²SCAN) used 4.0 vCPU-minutes.", "A calculation may also rest on runs that weren't added for it."]}}